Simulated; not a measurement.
{"formula": "RbKZrBr6", "space_group": "P-31c", "property": "electric field gradients and quadrupole couplings", "method": {"name": "r²SCAN+rVV10", "program": "dft", "known_error": "In our tests on 74 crystals, 83 quadrupole couplings of various elements lay typically 10% from the measured ones, and within 25% four times in five, though small ones can be far off."}, "notes": ["The gradients are for atoms at rest. Vzz is the tensor's principal value of largest size. A coupling is the size of eQVzz/h, for the isotope's tabulated quadrupole moment Q (Stone, IAEA, INDC(NDS)-0833, 2021).", "The remaining notes are on the crystal's structure and ground state.", "The gap of a halide in r²SCAN+rVV10 is typically 25 to 35% too narrow, by our tests."], "values": {"sites": {"Rb": {"Vzz_1e21_V_per_m2": 1.59, "asymmetry": 0.0, "isotope": "87Rb", "quadrupole_coupling_size_MHz": 5.13, "highest_NQR_line_MHz": 2.56}, "K": {"Vzz_1e21_V_per_m2": 0.85, "asymmetry": 0.0, "isotope": "39K", "quadrupole_coupling_size_MHz": 1.24, "highest_NQR_line_MHz": 0.621}, "Zr": {"Vzz_1e21_V_per_m2": -0.1, "asymmetry": 0.0, "isotope": "91Zr", "quadrupole_coupling_size_MHz": 0.426, "highest_NQR_line_MHz": 0.128}, "Br": {"Vzz_1e21_V_per_m2": 14.5, "asymmetry": 0.17, "Vzz_axis": "towards a neighbouring Zr", "isotope": "79Br", "quadrupole_coupling_size_MHz": 108, "highest_NQR_line_MHz": 54.3}}}, "structure": {"cell": {"a": 7.911, "c": 12.642}, "sites": [["Rb", "2b", 0, 0, 0], ["K", "2c", "1/3", "2/3", 0.25], ["Zr", "2d", "2/3", "1/3", 0.25], ["Br", "12i", 0.0583, 0.3992, 0.6291]], "relaxed_in": "r²SCAN+rVV10", "starting_structure": "a calculated one from the Alexandria database"}, "ground_state": {"method": "r²SCAN+rVV10", "program": "dft", "energy_above_hull_meV_per_atom": 67, "magnetic_order": "none"}, "notes_on_the_results": {"notes": ["By Löwdin's projections, Br's p orbital along the axis of Vzz holds 1.74 electrons, and the two across it 1.88 each on average. These counts move charge from anions to cations, so they compare only between sites with like neighbours, and to about 0.03 electron. In our tests an imbalance of under 0.2 electron followed the gradient poorly."]}, "run_times": {"this_property": ["r²SCAN+rVV10 single point with electric field gradients (18 atoms, 75 k-points): 10 s on 16 vCPUs (Intel Xeon).", "r²SCAN+rVV10 single point (18 atoms, 75 k-points): 10 s on 16 vCPUs (AMD EPYC).", "Together these used 5.3 vCPU-minutes."]}}